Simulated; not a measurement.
{"formula": "Rb3Mg2PaSe6", "space_group": "C2/m", "property": "electric field gradients and quadrupole couplings", "method": {"name": "r²SCAN+rVV10", "program": "dft", "known_error": "In our tests on 74 crystals, 83 quadrupole couplings of various elements lay typically 10% from the measured ones, and within 25% four times in five, though small ones can be far off."}, "notes": ["The gradients are for atoms at rest. Vzz is the tensor's principal value of largest size. A coupling is the size of eQVzz/h, for the isotope's tabulated quadrupole moment Q (Stone, IAEA, INDC(NDS)-0833, 2021). A site's number counts its element's sites in the structure's order. The gradients are calculated with harder PAW data than usual, which can change the gradients at elements other than Pa by about a tenth.", "Spin–orbit coupling is left out, which can move the gradients at and beside Pa. In our tests it moved some heavy elements' by next to nothing, and Bi's in Bi₂Se₃ by over half.", "The remaining notes are on the crystal's structure and ground state.", "Few compounds of Pa have been made, so a missing competing phase is likelier than usual.", "The gap in r²SCAN+rVV10 is typically 20 to 30% too narrow, by our tests.", "With spin–orbit coupling a gap in r²SCAN+rVV10 is usually too narrow, so it needn't be nearer the real one than the gap without."], "structure": {"cell": {"a": 7.054, "b": 12.225, "c": 8.234, "beta": 106.54}, "sites": [["Rb", "2a", 0, 0, 0], ["Rb", "4g", 0, 0.3309, 0], ["Mg", "4h", 0, 0.1663, 0.5], ["Pa", "2d", 0, 0.5, 0.5], ["Se", "4i", 0.2316, 0, 0.6921], ["Se", "8j", 0.2301, 0.3337, 0.6908]], "relaxed_in": "r²SCAN+rVV10", "starting_structure": "a calculated one from the Alexandria database"}, "values": {"sites": {"Rb1": {"Vzz_1e21_V_per_m2": -7.0, "asymmetry": 0.01, "isotope": "87Rb", "quadrupole_coupling_size_MHz": 22.6, "highest_NQR_line_MHz": 11.3}, "Rb2": {"Vzz_1e21_V_per_m2": -6.97, "asymmetry": 0.0, "isotope": "87Rb", "quadrupole_coupling_size_MHz": 22.5, "highest_NQR_line_MHz": 11.3}, "Mg": {"Vzz_1e21_V_per_m2": 0.106, "asymmetry": 0.49, "isotope": "25Mg", "quadrupole_coupling_size_MHz": 0.508, "highest_NQR_line_MHz": 0.146}, "Pa": {"Vzz_1e21_V_per_m2": 9.7, "asymmetry": 0.04, "Vzz_axis": "at 57° to its shortest bond (to Se)"}, "Se1": {"Vzz_1e21_V_per_m2": -3.0, "asymmetry": 0.23}, "Se2": {"Vzz_1e21_V_per_m2": -2.96, "asymmetry": 0.31}}}, "ground_state": {"method": "r²SCAN+rVV10", "program": "dft", "energy_above_hull_meV_per_atom": 5, "magnetic_order": "none"}, "run_times": {"this_property": ["r²SCAN+rVV10 single point with electric field gradients (12 atoms, 108 k-points, 800 eV cutoff): 34 s on 16 vCPUs (Intel Xeon)."]}}